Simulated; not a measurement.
{"formula": "BaZn2Si2O7", "space_group": "Cmcm", "property": "core-level shift in X-ray photoemission", "of": {"line": "Zn 2p", "reference": "zinc, in space group 194"}, "method": {"name": "r²SCAN without spin–orbit coupling, with a core electron taken out of one atom in a supercell of 96 atoms, and the valence electrons relaxed (ΔSCF). Our own script subtracts the reference crystal's result", "program": "VASP 6.6.1, with our DFT code and pydefect 0.10.1 for a charged supercell's images", "known_error": "In our tests on 16 lines of oxides with a gap, 11 shifts were 0.4 to 1.5 eV above the measured ones, by 1.1 on average, and the others, which were Ti's and those of the narrow-gap Bi₂O₂Se, were up to 0.8 below them."}, "notes": ["The hole leaves the supercell charged. The screening part includes a correction of +0.63 eV for its periodic images, with the electrons' permittivity of 2.8 to 3.0 that our DFT code gives in r²SCAN.", "Counted from the valence band's top, as the known error's measurements of such crystals are too, a shift tells as much of that top as of the atom's charge. Counted from the Fermi level, as most spectra are, the line would lie higher by up to that top's real distance from the conduction band. The top is r²SCAN's, whose error differs between kinds of state, so a small shift between two crystals with unlike tops may be the functional's.", "A positive shift is a higher binding energy than the reference's. The initial-state part is from the level's depth in the ground state, and the screening part is positive where the hole is screened less well than in the reference. Satellites, vibrations and surfaces are left out.", "The level's depth is from the crystal's own cell, and the screening part from two runs of the supercell with the same settings, with the hole and without. There the hole's atom is a species of its own, and the others may have softer PAW files.", "The reference was calculated at its measured structure.", "The remaining notes are on the crystal's structure and ground state.", "The gap in r²SCAN is typically 20 to 30% too narrow, by our tests."], "values": {"binding_energy_from_the_valence_band_top_eV": 1019.75, "binding_energy_shift_eV": -2.05, "initial_state_part_eV": -4.63, "screening_part_eV": 2.58, "counted_from": "the valence band's top", "reference_counted_from": "the Fermi level"}, "structure": {"cell": {"a": 12.96, "b": 7.838, "c": 6.625}, "sites": [["Ba", "4c", 0, 0.2335, 0.25], ["Zn", "8e", 0.2747, 0, 0], ["Si", "8g", 0.1187, 0.7962, 0.25], ["O", "4c", 0, 0.881, 0.25], ["O", "8g", 0.1929, 0.9663, 0.25], ["O", "16h", 0.1317, 0.3104, 0.5445]], "relaxed_in": "r²SCAN", "starting_structure": "a calculated one from the Materials Project"}, "ground_state": {"method": "r²SCAN", "program": "our DFT code", "energy_above_hull_meV_per_atom": 0, "magnetic_order": "none"}, "notes_on_the_results": {"notes": ["The remaining notes are on the crystal's structure and ground state.", "The crystal's relaxation began in space group Cmc2_1 with 24 atoms in the primitive cell, and ended within 0.03 Å of the higher symmetry of space group Cmcm."]}, "run_times": {"this_property": ["Our DFT code, r²SCAN DFPT permittivity and Born charges with their ground state (24 atoms, 36 k-points, further k-points of its own for the field's response): 21 s on 16 vCPUs (AMD EPYC).", "pydefect, image-charge correction: 2 s on 4 vCPUs (AMD EPYC).", "Its runs, timed or not, include those on its reference."]}}